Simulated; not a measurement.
{"material": "amorphous Sn₀.₇Nb₀.₃O₂.₁₅ on InP", "family": "amorphous insulators on silicon, germanium and other cubic channels", "design": {"channel": "InP", "host": "Sn", "guest": "Nb", "share": 0.3, "nitrogen": 0}, "what": "one periodic stack of amorphous Sn₀.₇Nb₀.₃O₂.₁₅ and InP(001), with two interfaces", "formula": "In48Nb14Sn33O113P40", "method": "A stack is periodic, with two abrupt interfaces on InP(001), and has no native oxide, interlayer, hydrogen or fixed charge. Both of the channel's faces end in In. The insulator has just enough extra anions to take the electrons of the faces' cut bonds. The insulator was melted and quenched between the faces by the learned potential PET-MAD, with every mass set to 25 u, under restraints that keep the channel whole, its back bonds free of anions, the anions apart and the film unpolarised. Then r²SCAN relaxed it for up to about eight steps at one k-point, with the channel's inner planes held, and lined up the two sides by the potentials at their atoms. The insulator's edges are medians over 6 cells of the glass alone, which PET-MAD quenched and r²SCAN relaxed. They are from PBE0 with 1/ε∞ of exact exchange, in one snapshot of PET-MAD's zero-point and 300 K vibrations. The channel's edges are HSE06's at r²SCAN's lattice, with the valence edge raised as spin–orbit coupling raises r²SCAN's. The code is our DFT code, but for the channel's lattice and spin–orbit shift and the glass's ε∞, which are VASP's.", "check_against_measurements": {"summary": "This method failed its check, against internal photoemission from one group on 12 channels and photoemission from seven groups on silicon. Between channels, a change in the insulator's conduction edge over the channel's valence edge was 0.68 eV off (root mean square), where 0.5 was allowed and predicting no change gives 0.70. A change of insulator was 0.69 eV off for electrons, against 0.64, and 0.87 for holes, against 0.92. Without silica, both were about twice as far off as predicting no change. Against internal photoemission, the conduction edges of insulators other than silica lay 0.5 eV too low on silicon, on average, and 0.5 eV too high on germanium. Barriers for holes were 0.7 eV too high on average, and Al₂O₃'s and HfO₂'s on silicon 0.9 to 2.3 eV too high. Nine of the alloy channels weren't compared, SiGe among them. The channel's gap, which the barrier for electrons subtracts, is unchecked, as are the density, the permittivity and the bonds.", "properties": {}}, "caveats": ["The potential feels no long-range field, and it sets where the ions near the interface end up, and so the interface's dipole. Melting eight pairs again in r²SCAN moved their mean barriers by up to 0.7 eV, and the standard errors leave that out.", "A stack has a gap if r²SCAN gives it over 0.3 eV at its one k-point. The others are averaged in, and the mean is unsound if they are the majority.", "By our own rule, a cell is partly crystallised if its cations' strongest Bragg peak is over half a perfect crystal's. Glassy ones have 0.15 to 0.4 of it, and some lie between.", "The hybrid's gaps of these glasses can miss those of real films by about 2 eV either way. Silica's is 9.9 eV against a measured 8.9 (Afanas'ev and Stesmans, 2000)."], "this_stack": {"electron_barrier_ev": 0.228, "hole_barrier_ev": 2.722, "r2scan_gap_at_one_k_point_ev": 1.176}, "mean_of_all_stacks": {"electron_barrier_ev": 0.341, "hole_barrier_ev": 2.61, "percent_with_a_gap": 80.0}, "partly_crystallised": false, "strongest_bragg_peak_of_the_cations": 0.244, "mean_atom_of_the_channel_faces": {"bonds_to_insulator_anions": 2.562, "bonds_to_insulator_cations": 0.062, "bonds_along_the_face": 0.0, "share_with_under_four_bonds": 0.0}, "largest_force_left_ev_angstrom": 0.236, "quench_ps": 14.7, "structure_from_learned_potential": {"lattice_angstrom": [[11.81, 0.0, 0.0], [0.0, 11.81, 0.0], [0.0, 0.0, 33.608]], "sites_fractional": [["In", 0.9976, 0.0287, 0.4446], ["In", 0.2312, 0.2543, 0.4368], ["In", 0.039, 0.5186, 0.4345], ["In", 0.268, 0.7555, 0.4304], ["In", 0.5162, 0.9982, 0.4484], ["In", 0.7465, 0.2365, 0.4456], ["In", 0.5284, 0.5096, 0.442], ["In", 0.7672, 0.7532, 0.4407], ["P", 0.1262, 0.3773, 0.3865], ["P", 0.3809, 0.127, 0.4032], ["P", 0.1261, 0.8897, 0.3996], ["P", 0.3935, 0.6202, 0.3929], ["P", 0.6365, 0.3713, 0.3982], ["P", 0.871, 0.1279, 0.3942], ["P", 0.6329, 0.8798, 0.3985], ["P", 0.8885, 0.6297, 0.3955], ["In", 0.9948, 0.2473, 0.3498], ["In", 0.2555, 0.0064, 0.354], ["In", 0.0075, 0.7603, 0.3524], ["In", 0.2592, 0.5071, 0.3496], ["In", 0.5019, 0.2517, 0.3545], ["In", 0.7509, 0.0003, 0.3518], ["In", 0.5088, 0.757, 0.3523], ["In", 0.7558, 0.5023, 0.3532], ["P", 0.125, 0.125, 0.3075], ["P", 0.375, 0.375, 0.3075], ["P", 0.125, 0.625, 0.3075], ["P", 0.375, 0.875, 0.3075], ["P", 0.625, 0.125, 0.3075], ["P", 0.875, 0.375, 0.3075], ["P", 0.625, 0.625, 0.3075], ["P", 0.875, 0.875, 0.3075], ["In", 0.0, 0.0, 0.2635], ["In", 0.25, 0.25, 0.2635], ["In", 0.0, 0.5, 0.2635], ["In", 0.25, 0.75, 0.2635], ["In", 0.5, 0.0, 0.2635], ["In", 0.75, 0.25, 0.2635], ["In", 0.5, 0.5, 0.2635], ["In", 0.75, 0.75, 0.2635], ["P", 0.125, 0.375, 0.2196], ["P", 0.375, 0.125, 0.2196], ["P", 0.125, 0.875, 0.2196], ["P", 0.375, 0.625, 0.2196], ["P", 0.625, 0.375, 0.2196], ["P", 0.875, 0.125, 0.2196], ["P", 0.625, 0.875, 0.2196], ["P", 0.875, 0.625, 0.2196], ["In", 0.0, 0.25, 0.1757], ["In", 0.25, 0.0, 0.1757], ["In", 0.0, 0.75, 0.1757], ["In", 0.25, 0.5, 0.1757], ["In", 0.5, 0.25, 0.1757], ["In", 0.75, 0.0, 0.1757], ["In", 0.5, 0.75, 0.1757], ["In", 0.75, 0.5, 0.1757], ["P", 0.125, 0.125, 0.1318], ["P", 0.375, 0.375, 0.1318], ["P", 0.125, 0.625, 0.1318], ["P", 0.375, 0.875, 0.1318], ["P", 0.625, 0.125, 0.1318], ["P", 0.875, 0.375, 0.1318], ["P", 0.625, 0.625, 0.1318], ["P", 0.875, 0.875, 0.1318], ["In", 0.9998, 0.0032, 0.0877], ["In", 0.251, 0.2474, 0.0859], ["In", 0.0009, 0.4983, 0.0853], ["In", 0.2492, 0.7495, 0.088], ["In", 0.5058, 0.9957, 0.085], ["In", 0.7504, 0.2494, 0.0863], ["In", 0.5128, 0.4882, 0.0879], ["In", 0.748, 0.7506, 0.0862], ["P", 0.1227, 0.3683, 0.0397], ["P", 0.3792, 0.1239, 0.0413], ["P", 0.129, 0.8802, 0.0476], ["P", 0.3833, 0.6179, 0.0516], ["P", 0.6336, 0.372, 0.0381], ["P", 0.876, 0.127, 0.0432], ["P", 0.6323, 0.8719, 0.0375], ["P", 0.869, 0.6218, 0.0413], ["In", 0.997, 0.2441, 0.9916], ["In", 0.2659, 0.9808, 0.9962], ["In", 0.0003, 0.751, 0.003], ["In", 0.2593, 0.5015, 0.0057], ["In", 0.4902, 0.2587, 0.9944], ["In", 0.7824, 0.9922, 0.9919], ["In", 0.4978, 0.7297, 0.0016], ["In", 0.7503, 0.5062, 0.9901], ["O", 0.9541, 0.475, 0.4884], ["O", 0.7992, 0.4092, 0.7192], ["Sn", 0.943, 0.8423, 0.8271], ["Sn", 0.9365, 0.3674, 0.7489], ["O", 0.3294, 0.1212, 0.642], ["O", 0.2929, 0.1695, 0.8776], ["O", 0.2084, 0.5698, 0.8208], ["O", 0.0805, 0.8218, 0.6829], ["Sn", 0.0217, 0.3011, 0.4991], ["O", 0.4318, 0.9076, 0.6531], ["Sn", 0.471, 0.771, 0.688], ["O", 0.6123, 0.6585, 0.8414], ["O", 0.8027, 0.6109, 0.8608], ["O", 0.8897, 0.5116, 0.7946], ["O", 0.9523, 0.1446, 0.5961], ["O", 0.4751, 0.2368, 0.5371], ["Nb", 0.5322, 0.5346, 0.7597], ["Sn", 0.5306, 0.5297, 0.6259], ["O", 0.8294, 0.7631, 0.791], ["Nb", 0.3157, 0.4372, 0.8327], ["O", 0.9086, 0.9422, 0.6393], ["O", 0.0263, 0.6737, 0.8411], ["O", 0.2418, 0.968, 0.5886], ["Sn", 0.9339, 0.6619, 0.9], ["Sn", 0.152, 0.4444, 0.5819], ["O", 0.3654, 0.7674, 0.8284], ["O", 0.1115, 0.8668, 0.8125], ["O", 0.31, 0.4381, 0.5501], ["O", 0.8813, 0.9005, 0.4635], ["Sn", 0.8391, 0.534, 0.6175], ["O", 0.8717, 0.6783, 0.6443], ["O", 0.1352, 0.5644, 0.5367], ["O", 0.0424, 0.6846, 0.9433], ["O", 0.5261, 0.2993, 0.8482], ["O", 0.8569, 0.991, 0.8225], ["Sn", 0.7446, 0.3264, 0.6723], ["Sn", 0.1966, 0.7348, 0.838], ["O", 0.3393, 0.3022, 0.8059], ["Nb", 0.7584, 0.6016, 0.805], ["O", 0.6034, 0.2427, 0.6693], ["O", 0.2791, 0.3132, 0.6936], ["Sn", 0.9011, 0.1544, 0.8238], ["O", 0.7319, 0.1606, 0.8451], ["Nb", 0.5171, 0.0256, 0.9243], ["O", 0.8969, 0.1029, 0.9522], ["O", 0.3938, 0.4305, 0.4758], ["O", 0.6374, 0.6406, 0.4606], ["O", 0.2508, 0.827, 0.5233], ["O", 0.1278, 0.3298, 0.6286], ["O", 0.0694, 0.0571, 0.8954], ["O", 0.5654, 0.2089, 0.9353], ["O", 0.4913, 0.8707, 0.7376], ["Nb", 0.6084, 0.8643, 0.5746], ["O", 0.5382, 0.0939, 0.8706], ["O", 0.5142, 0.9672, 0.5104], ["O", 0.6956, 0.9512, 0.6227], ["O", 0.5913, 0.4372, 0.9103], ["Sn", 0.8048, 0.0784, 0.6104], ["O", 0.6489, 0.9899, 0.9497], ["O", 0.6623, 0.4824, 0.7942], ["O", 0.7664, 0.3447, 0.8863], ["O", 0.5765, 0.5889, 0.9705], ["O", 0.7942, 0.5547, 0.5582], ["O", 0.3089, 0.043, 0.7995], ["O", 0.7197, 0.1565, 0.5669], ["O", 0.4816, 0.6785, 0.6385], ["Sn", 0.456, 0.3014, 0.6878], ["O", 0.5219, 0.0325, 0.5852], ["O", 0.0255, 0.3265, 0.6971], ["O", 0.7391, 0.9191, 0.5444], ["Sn", 0.7779, 0.8169, 0.65], ["Sn", 0.9195, 0.358, 0.9113], ["O", 0.4707, 0.6329, 0.7235], ["O", 0.9208, 0.8899, 0.9725], ["O", 0.3076, 0.5875, 0.9512], ["Nb", 0.2194, 0.7336, 0.9512], ["O", 0.2615, 0.989, 0.7263], ["Sn", 0.1598, 0.4247, 0.6782], ["Sn", 0.1296, 0.8612, 0.5633], ["O", 0.4209, 0.5239, 0.7983], ["O", 0.0774, 0.1184, 0.82], ["O", 0.8812, 0.2251, 0.7723], ["Sn", 0.6663, 0.6042, 0.5204], ["Sn", 0.5885, 0.1147, 0.534], ["Nb", 0.1502, 0.0471, 0.7765], ["O", 0.0177, 0.9605, 0.535], ["O", 0.795, 0.6021, 0.9357], ["O", 0.8761, 0.2351, 0.4852], ["O", 0.2094, 0.535, 0.631], ["O", 0.9911, 0.5246, 0.5896], ["O", 0.1671, 0.6673, 0.0007], ["Sn", 0.1315, 0.214, 0.8779], ["O", 0.3914, 0.3909, 0.9735], ["Sn", 0.7147, 0.8274, 0.745], ["Sn", 0.4482, 0.5081, 0.9348], ["O", 0.4342, 0.4051, 0.6416], ["Sn", 0.42, 0.0149, 0.751], ["O", 0.6765, 0.7496, 0.6024], ["O", 0.0975, 0.1657, 0.4664], ["Nb", 0.3816, 0.9957, 0.6124], ["Sn", 0.9578, 0.5871, 0.5341], ["Sn", 0.2582, 0.522, 0.498], ["Sn", 0.6601, 0.0272, 0.8173], ["Nb", 0.9941, 0.9444, 0.6905], ["O", 0.1131, 0.0931, 0.9805], ["Nb", 0.4058, 0.8019, 0.5164], ["O", 0.9828, 0.497, 0.8846], ["O", 0.5814, 0.7501, 0.5304], ["O", 0.8199, 0.7013, 0.5014], ["O", 0.1596, 0.1742, 0.747], ["O", 0.6963, 0.9835, 0.7619], ["Sn", 0.241, 0.137, 0.6938], ["O", 0.1513, 0.8871, 0.9541], ["Sn", 0.9899, 0.2346, 0.6435], ["O", 0.3942, 0.0465, 0.9553], ["Sn", 0.0473, 0.4946, 0.8269], ["O", 0.0761, 0.4135, 0.7757], ["Sn", 0.4047, 0.1654, 0.8336], ["O", 0.9926, 0.7493, 0.5471], ["O", 0.0759, 0.3191, 0.5524], ["O", 0.0786, 0.0899, 0.6723], ["O", 0.3511, 0.81, 0.9751], ["O", 0.0657, 0.2862, 0.9305], ["Sn", 0.8842, 0.8609, 0.5212], ["O", 0.6101, 0.4508, 0.4986], ["O", 0.8731, 0.3757, 0.9678], ["O", 0.8726, 0.3734, 0.6347], ["O", 0.5175, 0.1004, 0.7925], ["O", 0.593, 0.8777, 0.8303], ["O", 0.164, 0.3753, 0.8516], ["O", 0.2279, 0.7351, 0.8947], ["O", 0.5198, 0.405, 0.7296], ["O", 0.1073, 0.5751, 0.6962], ["O", 0.8501, 0.8659, 0.7065], ["O", 0.409, 0.1554, 0.7165], ["O", 0.6871, 0.4828, 0.6428], ["O", 0.6497, 0.7899, 0.6896], ["Nb", 0.0247, 0.007, 0.9453], ["O", 0.664, 0.6673, 0.7607], ["O", 0.4774, 0.8861, 0.8983], ["O", 0.4384, 0.844, 0.5725], ["Nb", 0.1694, 0.6887, 0.6591], ["O", 0.3966, 0.8493, 0.4606], ["O", 0.8303, 0.1732, 0.6632], ["Nb", 0.6288, 0.2646, 0.8856], ["O", 0.9098, 0.8246, 0.8842], ["O", 0.1761, 0.6178, 0.4559], ["Sn", 0.472, 0.3998, 0.5316], ["O", 0.9666, 0.2645, 0.8618], ["O", 0.5038, 0.6608, 0.9031], ["O", 0.2973, 0.734, 0.6816], ["O", 0.3735, 0.457, 0.8816], ["Nb", 0.4987, 0.7751, 0.8575], ["O", 0.6276, 0.1329, 0.4741], ["O", 0.1513, 0.7564, 0.6092], ["O", 0.164, 0.3836, 0.4749], ["O", 0.5472, 0.5204, 0.567], ["O", 0.027, 0.9815, 0.7457], ["Sn", 0.6628, 0.5895, 0.8976], ["O", 0.3825, 0.6481, 0.5053]]}, "structure_after_r2scan": {"lattice_angstrom": [[11.81, 0.0, 0.0], [0.0, 11.81, 0.0], [0.0, 0.0, 33.608]], "sites_fractional": [["In", 0.9897, 0.0206, 0.4441], ["In", 0.2196, 0.2502, 0.4385], ["In", 0.0263, 0.5168, 0.4346], ["In", 0.2577, 0.7503, 0.4316], ["In", 0.5064, 0.9939, 0.4501], ["In", 0.7354, 0.2316, 0.4465], ["In", 0.5147, 0.5052, 0.4422], ["In", 0.7563, 0.7497, 0.4406], ["P", 0.1199, 0.3754, 0.3879], ["P", 0.3738, 0.1254, 0.405], ["P", 0.1204, 0.887, 0.4], ["P", 0.3853, 0.6193, 0.3936], ["P", 0.6299, 0.3695, 0.3994], ["P", 0.8645, 0.1267, 0.3954], ["P", 0.6253, 0.8794, 0.3994], ["P", 0.8803, 0.6296, 0.3956], ["In", 0.9912, 0.2439, 0.35], ["In", 0.253, 0.0043, 0.3542], ["In", 0.004, 0.7568, 0.3521], ["In", 0.2544, 0.5028, 0.3498], ["In", 0.4982, 0.2485, 0.3548], ["In", 0.7474, 0.9975, 0.352], ["In", 0.5048, 0.754, 0.3524], ["In", 0.751, 0.4983, 0.3531], ["P", 0.125, 0.125, 0.3075], ["P", 0.375, 0.375, 0.3075], ["P", 0.125, 0.625, 0.3075], ["P", 0.375, 0.875, 0.3075], ["P", 0.625, 0.125, 0.3075], ["P", 0.875, 0.375, 0.3075], ["P", 0.625, 0.625, 0.3075], ["P", 0.875, 0.875, 0.3075], ["In", 0.0, 0.0, 0.2635], ["In", 0.25, 0.25, 0.2635], ["In", 0.0, 0.5, 0.2635], ["In", 0.25, 0.75, 0.2635], ["In", 0.5, 0.0, 0.2635], ["In", 0.75, 0.25, 0.2635], ["In", 0.5, 0.5, 0.2635], ["In", 0.75, 0.75, 0.2635], ["P", 0.125, 0.375, 0.2196], ["P", 0.375, 0.125, 0.2196], ["P", 0.125, 0.875, 0.2196], ["P", 0.375, 0.625, 0.2196], ["P", 0.625, 0.375, 0.2196], ["P", 0.875, 0.125, 0.2196], ["P", 0.625, 0.875, 0.2196], ["P", 0.875, 0.625, 0.2196], ["In", 0.0, 0.25, 0.1757], ["In", 0.25, 0.0, 0.1757], ["In", 0.0, 0.75, 0.1757], ["In", 0.25, 0.5, 0.1757], ["In", 0.5, 0.25, 0.1757], ["In", 0.75, 0.0, 0.1757], ["In", 0.5, 0.75, 0.1757], ["In", 0.75, 0.5, 0.1757], ["P", 0.125, 0.125, 0.1318], ["P", 0.375, 0.375, 0.1318], ["P", 0.125, 0.625, 0.1318], ["P", 0.375, 0.875, 0.1318], ["P", 0.625, 0.125, 0.1318], ["P", 0.875, 0.375, 0.1318], ["P", 0.625, 0.625, 0.1318], ["P", 0.875, 0.875, 0.1318], ["In", 0.9953, 0.0072, 0.0879], ["In", 0.2532, 0.2457, 0.0863], ["In", 0.0036, 0.4967, 0.0873], ["In", 0.2499, 0.7491, 0.0878], ["In", 0.5019, 0.9985, 0.0846], ["In", 0.7486, 0.2506, 0.0861], ["In", 0.5104, 0.4918, 0.0873], ["In", 0.7426, 0.7533, 0.0868], ["P", 0.1231, 0.3671, 0.041], ["P", 0.3738, 0.1224, 0.0392], ["P", 0.1234, 0.8795, 0.0493], ["P", 0.3826, 0.6192, 0.0484], ["P", 0.6293, 0.3731, 0.0361], ["P", 0.869, 0.1258, 0.0422], ["P", 0.6225, 0.8686, 0.0365], ["P", 0.8715, 0.6221, 0.0455], ["In", 0.0028, 0.2404, 0.9947], ["In", 0.2481, 0.9759, 0.9961], ["In", 0.9927, 0.7538, 0.0051], ["In", 0.252, 0.5029, 0.0054], ["In", 0.4807, 0.2628, 0.9931], ["In", 0.7642, 0.9901, 0.9922], ["In", 0.4818, 0.7372, 0.9962], ["In", 0.7776, 0.4904, 0.9968], ["O", 0.9401, 0.4735, 0.489], ["O", 0.768, 0.3947, 0.7199], ["Sn", 0.9153, 0.8302, 0.8302], ["Sn", 0.9076, 0.3567, 0.7484], ["O", 0.3032, 0.1135, 0.6435], ["O", 0.2684, 0.1577, 0.8751], ["O", 0.1785, 0.5583, 0.8215], ["O", 0.0544, 0.8107, 0.6836], ["Sn", 0.0063, 0.297, 0.4992], ["O", 0.4073, 0.8996, 0.6549], ["Sn", 0.4443, 0.7602, 0.6894], ["O", 0.6086, 0.6693, 0.8537], ["O", 0.7838, 0.5801, 0.8663], ["O", 0.8573, 0.4992, 0.7985], ["O", 0.9287, 0.1296, 0.5969], ["O", 0.459, 0.2349, 0.5396], ["Nb", 0.504, 0.5256, 0.7626], ["Sn", 0.5041, 0.5214, 0.6275], ["O", 0.8032, 0.7497, 0.794], ["Nb", 0.283, 0.4217, 0.8306], ["O", 0.8803, 0.9286, 0.6407], ["O", 0.9998, 0.6631, 0.842], ["O", 0.2222, 0.9582, 0.5907], ["Sn", 0.9151, 0.645, 0.9024], ["Sn", 0.1316, 0.4371, 0.5824], ["O", 0.3297, 0.7739, 0.8244], ["O", 0.0798, 0.8579, 0.8131], ["O", 0.2904, 0.431, 0.5517], ["O", 0.8692, 0.8977, 0.4651], ["Sn", 0.815, 0.5247, 0.6172], ["O", 0.8413, 0.6649, 0.6472], ["O", 0.1171, 0.56, 0.5383], ["O", 0.0219, 0.6724, 0.9456], ["O", 0.5023, 0.2848, 0.8458], ["O", 0.8298, 0.9779, 0.8267], ["Sn", 0.7166, 0.3171, 0.6713], ["Sn", 0.1703, 0.7256, 0.8366], ["O", 0.3125, 0.2912, 0.8023], ["Nb", 0.7298, 0.5941, 0.8116], ["O", 0.5734, 0.2376, 0.6715], ["O", 0.249, 0.3035, 0.6961], ["Sn", 0.871, 0.1409, 0.8243], ["O", 0.7031, 0.1522, 0.8445], ["Nb", 0.4931, 0.0142, 0.9233], ["O", 0.8725, 0.0902, 0.9498], ["O", 0.3775, 0.4264, 0.4769], ["O", 0.6241, 0.6382, 0.4605], ["O", 0.2346, 0.8191, 0.5243], ["O", 0.1021, 0.3193, 0.6291], ["O", 0.0496, 0.0411, 0.8948], ["O", 0.5403, 0.1997, 0.933], ["O", 0.4624, 0.8603, 0.7386], ["Nb", 0.5888, 0.8613, 0.5762], ["O", 0.5113, 0.0778, 0.8689], ["O", 0.5045, 0.9627, 0.513], ["O", 0.6666, 0.9423, 0.6267], ["O", 0.5618, 0.4317, 0.905], ["Sn", 0.7801, 0.0642, 0.6111], ["O", 0.6212, 0.9853, 0.9512], ["O", 0.6284, 0.4797, 0.801], ["O", 0.7451, 0.3261, 0.8952], ["O", 0.5375, 0.6164, 0.9516], ["O", 0.7744, 0.5512, 0.5585], ["O", 0.2799, 0.0332, 0.7992], ["O", 0.6955, 0.153, 0.5709], ["O", 0.459, 0.6718, 0.6398], ["Sn", 0.4274, 0.2936, 0.6919], ["O", 0.5011, 0.0284, 0.5872], ["O", 0.997, 0.3161, 0.6969], ["O", 0.73, 0.9171, 0.55], ["Sn", 0.7489, 0.8047, 0.6526], ["Sn", 0.9054, 0.3414, 0.9127], ["O", 0.4467, 0.6199, 0.7245], ["O", 0.9027, 0.885, 0.9751], ["O", 0.2726, 0.575, 0.9473], ["Nb", 0.1959, 0.7275, 0.95], ["O", 0.2314, 0.9779, 0.7261], ["Sn", 0.1324, 0.4143, 0.6784], ["Sn", 0.1135, 0.8518, 0.564], ["O", 0.3913, 0.5195, 0.8007], ["O", 0.049, 0.1067, 0.8198], ["O", 0.8562, 0.2161, 0.7736], ["Sn", 0.6517, 0.6033, 0.5193], ["Sn", 0.5706, 0.1122, 0.5352], ["Nb", 0.121, 0.0335, 0.7767], ["O", 0.0039, 0.9548, 0.537], ["O", 0.7818, 0.5859, 0.9417], ["O", 0.8562, 0.2383, 0.4892], ["O", 0.1859, 0.5243, 0.6321], ["O", 0.9698, 0.5199, 0.591], ["O", 0.1548, 0.6647, 0.0015], ["Sn", 0.1064, 0.1972, 0.8756], ["O", 0.3852, 0.3972, 0.9722], ["Sn", 0.6876, 0.8155, 0.7484], ["Sn", 0.4107, 0.5023, 0.9253], ["O", 0.4043, 0.4061, 0.6488], ["Sn", 0.3889, 0.0028, 0.7511], ["O", 0.6526, 0.7435, 0.6042], ["O", 0.0824, 0.1621, 0.4672], ["Nb", 0.3614, 0.9895, 0.614], ["Sn", 0.9407, 0.5826, 0.535], ["Sn", 0.2409, 0.5168, 0.4993], ["Sn", 0.6265, 0.0157, 0.8182], ["Nb", 0.9667, 0.9325, 0.6913], ["O", 0.095, 0.0855, 0.981], ["Nb", 0.3901, 0.7943, 0.5177], ["O", 0.9692, 0.4817, 0.8866], ["O", 0.566, 0.7464, 0.5319], ["O", 0.8039, 0.6996, 0.5026], ["O", 0.1285, 0.1616, 0.7473], ["O", 0.6765, 0.9734, 0.7639], ["Sn", 0.2115, 0.1271, 0.6943], ["O", 0.1244, 0.8774, 0.9561], ["Sn", 0.9627, 0.2254, 0.6429], ["O", 0.3684, 0.0366, 0.9527], ["Sn", 0.0169, 0.4851, 0.8265], ["O", 0.0452, 0.4152, 0.7729], ["Sn", 0.3807, 0.1581, 0.8318], ["O", 0.9738, 0.7442, 0.5491], ["O", 0.0512, 0.314, 0.5539], ["O", 0.0491, 0.0791, 0.673], ["O", 0.3296, 0.8059, 0.9725], ["O", 0.0542, 0.2705, 0.9289], ["Sn", 0.869, 0.8587, 0.5224], ["O", 0.5925, 0.4503, 0.5004], ["O", 0.8801, 0.3646, 0.9706], ["O", 0.847, 0.3642, 0.6345], ["O", 0.4898, 0.09, 0.7907], ["O", 0.5607, 0.865, 0.8266], ["O", 0.1302, 0.357, 0.8463], ["O", 0.1936, 0.7358, 0.8935], ["O", 0.4907, 0.3903, 0.7355], ["O", 0.0806, 0.5647, 0.6961], ["O", 0.8229, 0.8528, 0.7086], ["O", 0.3791, 0.145, 0.7178], ["O", 0.6621, 0.4735, 0.6432], ["O", 0.6237, 0.7751, 0.6933], ["Nb", 0.003, 0.0007, 0.9458], ["O", 0.6282, 0.662, 0.7679], ["O", 0.4604, 0.8669, 0.8999], ["O", 0.4214, 0.8389, 0.5741], ["Nb", 0.1446, 0.6796, 0.66], ["O", 0.3859, 0.8446, 0.4632], ["O", 0.8022, 0.1645, 0.663], ["Nb", 0.6044, 0.2578, 0.885], ["O", 0.8783, 0.8051, 0.8866], ["O", 0.1634, 0.6142, 0.4574], ["Sn", 0.4534, 0.3969, 0.532], ["O", 0.9378, 0.2464, 0.8632], ["O", 0.422, 0.6331, 0.8848], ["O", 0.2718, 0.7219, 0.6839], ["O", 0.3339, 0.4132, 0.8807], ["Nb", 0.4607, 0.764, 0.8569], ["O", 0.6147, 0.1303, 0.4762], ["O", 0.1331, 0.7461, 0.61], ["O", 0.1505, 0.3772, 0.4777], ["O", 0.5242, 0.511, 0.5696], ["O", 0.9974, 0.9685, 0.7462], ["Sn", 0.6451, 0.5817, 0.9049], ["O", 0.367, 0.6403, 0.508]]}, "definitions": "The barrier for holes is the channel's valence edge less the insulator's, and that for electrons is the insulator's conduction edge less the channel's. By our own rule, the glass's valence edge passes over one filled level for every 20 anions, which in oxides usually puts it 0.2 to 0.7 eV under the highest, and with nitrogen can put it further. Its conduction edge passes over up to as many empty levels that are spread over fewer than ten atoms.", "run_times": ["r²SCAN and HSE06 on the channel's crystal in our DFT code (8 atoms): 28 s on 16 vCPUs (AMD EPYC).", "melt, quench and vibrations of the glass with PET-MAD, 6 runs (104 atoms): 2,108 to 2,240 s each on 4 vCPUs (AMD EPYC).", "r²SCAN relaxation of the glass in our DFT code, 6 runs (104 atoms): 143 to 1,644 s each on 16 vCPUs (AMD EPYC, Intel Xeon).", "levels of the glass in our DFT code, once with HSE06 and twice with dielectric-dependent PBE0, 6 runs (104 atoms): 312 to 938 s each on 16 vCPUs (AMD EPYC, Intel Xeon).", "melt and quench of the insulator on the channel with PET-MAD, 10 runs (248 atoms): 744 to 1,378 s each on 16 vCPUs (AMD EPYC, Intel Xeon).", "r²SCAN relaxation of the stack in our DFT code, 10 runs (248 atoms): 224 to 443 s each on 16 vCPUs (AMD EPYC, Intel Xeon)."]}